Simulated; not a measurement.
{"formula": "NiO2", "space_group": "R-3m", "property": "refractive index and optical absorption", "method": {"name": "r²SCAN+U+rVV10 by independent particles, moved to HSE06's gap, without excitons, local fields, phonons or spin–orbit coupling", "program": "dft"}, "notes": ["Local fields would lower the index and the absorption most for light polarised perpendicular to its layers. In our tests on four layered semiconductors, that index less the one within the layers was 0.2 to 0.6 too high, so a large birefringence may be half the real one, and a small one many times too small or of the wrong sign.", "The onsets share the error of HSE06's gap. In our tests on eight compounds of Cr, Fe, Co or Ni without moments, HSE06's gap was always wider than the measured one, by 0.5 to 2.3 eV, about as much as it lay above plain r²SCAN's.", "Coordinates of k are in the reciprocal axes of the conventional cell.", "The remaining notes are on the crystal's structure and ground state.", "In a compound of low-spin Fe, Co or Ni without moments, the gap in r²SCAN+U+rVV10 can be too wide as well as too narrow."], "caution": "Some of these results are doubtful; see the notes after them.", "structure": {"cell": {"a": 2.769, "c": 13.164}, "sites": [["Ni", "3a", 0, 0, 0], ["O", "6c", 0, 0, 0.2616]], "relaxed_in": "r²SCAN+U+rVV10 (U = 2.4 eV on Ni)", "starting_structure": "a calculated one from the Alexandria database"}, "values": {"refractive_index_at_long_wavelengths": 2.93, "electronic_permittivity": 8.61, "refractive_index_at_589_nm": 3.29, "refractive_index_at_589_nm_by_polarisation": {"across c": 3.54, "along c": 2.73}, "birefringence_at_long_wavelengths": 0.664, "birefringence_at_589_nm": 0.816, "abbe_number": 6.2, "onset_of_direct_absorption_at_1_per_μm_eV": 2.89, "onset_above_band_gap_eV": 0.33, "onset_of_direct_absorption_at_10_per_μm_eV": 3.06, "direct_absorption_at_589_nm_per_μm": 0, "efficiency_of_an_ideal_solar_cell_0.5_μm_thick_by_direct_absorption_percent": 5.1}, "ground_state": {"method": "r²SCAN+U+rVV10", "program": "dft", "energy_above_hull_meV_per_atom": 156, "magnetic_order": "none"}, "notes_on_the_results": {"notes": ["The shift to HSE06's gap, of 1.09 eV, is probably set by d or f levels. It would then be false for the other transitions, and this spectrum far from the real one.", "Every transition is moved up by 1.09 eV, which makes the least direct gap 2.89 eV, as in HSE06. The band gap in HSE06 is 2.57 eV, and without phonons nothing is absorbed between the two.", "The transition across r²SCAN+U+rVV10's least direct gap, at a point near k = (0.25, 0, 0.77), is weak: its Kane energy 2|p|²/m is 0.52 eV, as a mean over polarisations (0.30 across c and 0.97 along c). The first transition at that point whose mean Kane energy is 1 eV or more lies 0.74 eV higher.", "Up to 10 eV, the mean ε₂, smoothed, has peaks of 24 at 4.0 eV, 21 at 4.7 eV, 5.1 at 7.1 eV and 2.6 at 9.1 eV.", "Sunlight (AM1.5G) offers 5.4 mA/cm² above the band gap of 2.57 eV, of which a film 500 nm thick on a mirror, with no reflection at its front, absorbs 2.5 by direct transitions. With only the radiative loss of a perfect absorber with that gap, a film's efficiency would be 5.1%. With so indirect a gap a real film also absorbs with a phonon's help, as silicon does, and could be far more efficient.", "If this gap lies between the filled and the empty d levels of Ni, HSE06 may overstate it, since in pyrite it sets such levels over 1 eV farther apart than GW does (Zhang and Jiang, 2021, Front. Chem. 9, 747972). The onsets would then be too high, and the index too low."], "on_the_method": {"known_error": "In our test on pyrite, in which so large a shift was set by d levels, this method put the edge of absorption over 1 eV too high."}}, "run_times": {"this_property": ["HSE06 single point with band energies (3 atoms, 320 k-points, bands at 5 k-points): 8 s on 16 vCPUs (AMD EPYC).", "r²SCAN+U+rVV10 single point with independent-particle optics, 2 runs (3 atoms, 1,323 k-points): 7 s (1 k-point for the optics, 10 empty bands) and 47 s (14 empty bands) on 4 vCPUs (AMD EPYC).", "Together these used 5.7 vCPU-minutes."]}}